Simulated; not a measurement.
{"title": "A matched pair for the selective deposition of Mo: MoO₂Cl₂, with no inhibitor, on F-covered TiN and on HfO₂", "precursor": "MoO₂Cl₂ [dichlorodioxomolybdenum]", "co-reactant": "H₂ [hydrogen]", "series": ["Selective deposition: MoO₂Cl₂ [dichlorodioxomolybdenum], with no inhibitor, on two surfaces. The first is each member in turn, and the second is amorphous HfO₂ with 6.7 OH per nm²"], "method": "Plane-wave PAW DFT, on periodic slabs. Learned potentials quenched any glass and proposed the poses and paths, and r²SCAN+rVV10 refined the lowest, so it gives the structures, bond lengths and charges. The other functionals' energies are single points on those structures, with hybrids only where the slab has a gap. A lower pose or path may exist, and only a few sorts of first reaction were searched.", "known_errors": "Such calculations failed our test of whether they predict a measured selectivity. A kinetic rule, which we fixed beforehand, turned their energies into a call of growth on one surface, on the other, or with no selectivity. It was right for 22 of 50 published cases (44%), where always saying “no selectivity” is right for 25. Of the 25 selective cases it got 6 and had 3 backwards, and it called 9 of the other 25 selective. Where all the functionals agreed it was right for 19 of 38. On 24 further cases it got 11, as does that same guess. This tests the slabs, the energies and that rule together, and says nothing of any one energy's accuracy. The simpler comparisons of rates that are given here weren't tested themselves, and neither they nor the methods' agreement should be read as a forecast of whether or where a film grows. Each surface is one small, ideal patch, which is taken to stay as it is. A rate is that of the most reactive site that was found, however scarce, so a face with few such sites can seem as reactive as one with many. Steps, grain boundaries, dirt, later reactions, the precursor's decomposition in the gas and the growth of nuclei are left out, so a ratio of first steps' rates isn't a film's selectivity. This method's transition states missed our check against measurements: r²SCAN+rVV10 put 18 of 19, mostly of small molecules on silicon and metals, lower against the gas than experiments do, and was off by 0.38 eV on average (76% of their mean size, or 3.7 decades in a rate at 250 °C), and rev-vdW-DF2 by 0.30 eV (59%). A second check judged r²SCAN+rVV10's mean errors by pass marks that we fixed beforehand. Its measurements are mostly of small molecules, and its desorptions mostly of weakly bound ones, near 200 K. The 55 free-energy barriers to desorption from metals were 22% off, mostly too high, which passes, but is no better than guessing one value for all (rev-vdW-DF2 was 30% off, mostly too low, and misses). Without Au and Ag r²SCAN+rVV10's error is 32%, which would miss. The 31 on bare oxides and graphite were 18% off, which passes (rev-vdW-DF2 was 29% off, and misses). The 20 prefactors of desorption were 1.5 decades off, mostly too high, which only just passes, but is no better than guessing one value for all. The 16 free-energy barriers to a first reaction on metals were 26% off, mostly too low, which misses (rev-vdW-DF2 was 26% off, mostly too low, and misses). The 14 free-energy barriers to a layer's decomposition on metals were 51% off, mostly too high, which misses, and is no better than guessing one value for all (rev-vdW-DF2 was 50% off, and misses). The worst was four times too high, in a perfect layer that left its fragments no free site, and 3 more layers gave no value. The 10 chances that a precursor reacts at a collision were 4.2 decades off, too high in 8, which misses, and is no better than guessing one value for all (rev-vdW-DF2 was 4.0 decades off, too high in 8, and misses). About half of those references are our estimates from the dose that saturates a face, whereas the calculation is for its best site. The 12 chances that H₂ or CH₄ reacts at a collision with a metal were 1.6 decades off, too high in 12, which passes (rev-vdW-DF2 was 1.0 decades off, too high in 10, and passes). The 43 full layers' densities were 27% off, which misses. On metals the outcome was right for 42 of 43 molecules that react on heating, and 18 of 27 that leave whole, which misses. Another 5 of its slowest cases hadn't ended. No rate was checked for a precursor of Mo, Ru or Hf, on a native oxide, or for any precursor on a layer.", "definitions": "Energies are electronic ones, in eV, with no zero-point term. A binding energy, a top and a reaction energy count from the surface and the molecule apart, and are negative where they lie lower. A reaction's top is its highest saddle, or what stands in for one, and its products may lie higher still. Its barrier is that top above the whole molecule's bound state, as it's given. No barrier was searched between that state and the gas or a path's start, so the desorption barrier is taken as the binding's size. A reaction's values are those of the site where its path was followed, and its product may lie lower at another. A table of the fastest reaction's rates takes each method's own fastest at each temperature. A star marks what is bound to the surface, and ·H a molecule or ligand that has taken up a hydrogen.", "rates": {"about": "Rates are by transition-state theory, from each named method's energies on r²SCAN+rVV10's structures, with a value for each temperature. The spread is the range of the methods' logarithms. rev-vdW-DF2 and optB88-vdW are close kin, so their agreement shows little. Gases are ideal, with their translation, rigid rotation, symmetry number and spin. Calculated vibrations are r²SCAN+rVV10's harmonic ones, of the whole molecule and of the surface's light atoms that it engages. A small imaginary one counts as real, and any under 50 cm⁻¹ is raised to that. Estimated vibrations come from a rule of ours, which turns a gas's rigid motions into soft vibrations and is fitted to calculated ones, so their prefactors are only typical ones. On 919 calculated states, most of them outside that fit, it misses the free energy's thermal part by 12% on average (about 13-fold in a rate at 280 °C), and by far more with bulky ligands, so it's shifted to match a like calculated state where there is one. Where H₂ meets a precursor's fragment, the estimate for a top or an added product is instead the median of the like calculated ones, which misses those by 7% on average. Every site is taken to cover 0.2 nm², to match the calculated one, to ignore its neighbours and to trap each molecule that strikes it while it's empty. Desorption follows from that by detailed balance. “At once” marks a constant over kT/h, about 10¹³ s⁻¹, where this theory fails and no spread is given. A reaction's rate is how fast an unreacted site is converted for good, if that were its only reaction. A product can fall back until its by-product leaves, or until a further step uses it up, which is assumed to take a second. Only the time that a site spends unreacted is counted, so a rate can exceed that step's. The rate includes the wait for a molecule, so it can't exceed the collisions, and methods that all reach that limit may still differ on the barrier. Tunnelling, other conformers and a weakly bound molecule's free gliding are left out, so the spread isn't the whole error. These are single steps on an ideal face, and not rates of growth.", "celsius": [250, 400, 550], "pressures_Pa": {"precursor": 10, "co-reactant": 100}}, "surfaces": {"F-covered TiN": {"is": "TiN(111), with a full layer of F in the places of the next N", "note": "The full, ordered layer is an idealised ending.", "work_function_eV": {"r²SCAN+rVV10": 4.31}}, "HfO₂": {"is": "amorphous HfO₂ with 6.7 OH per nm²", "note": "This is one patch of 1.2 nm² of one glass, whose sites differ from each other and from other patches'.", "slab's_band_edges_from_the_vacuum_eV": {"r²SCAN+rVV10": {"highest_filled": -5.69, "lowest_empty": -1.4}, "HSE06-D3(BJ)": {"highest_filled": -6.39, "lowest_empty": -1.07}}}}, "precursor_on_the_clean_surfaces": {"F-covered TiN": {"cell": "0.93 nm², 108 atoms before the gas, 3×3 k-points and 570 eV", "doubts": ["Some of these results are doubtful; see the notes after them."], "whole_molecule": {"held_by": "3 bonds between its O and the face's Ti and 1 bond between its Mo and the face's F", "shortest_distances_Å": {"its O to the face's Ti": 1.97, "its Mo to the face's F": 2.1}, "its_most_stretched_bond": "Mo–O, by 20%", "bader_charge_of_the_bound_molecule_e": -0.64, "binding_energy_eV": {"r²SCAN+rVV10": -0.75, "rev-vdW-DF2": -0.08, "optB88-vdW": -0.29, "spread": "0.67 eV (89%)"}, "vibrations": "calculated", "desorption": {"log10_prefactor_per_second_at_400_C": 17.4, "log10_rate_constant_per_second": {"r²SCAN+rVV10": [11.4, 12.8, "at once"], "rev-vdW-DF2": ["at once", "at once", "at once"], "optB88-vdW": ["at once", "at once", "at once"]}}}, "fastest_reaction_by_r²SCAN+rVV10_at_400_C": {"equation": "F* + MoO₂Cl₂ → MoO₂FCl₂*, bound by one of its O in the place of that F", "doubts": ["Some of these results are doubtful; see the notes after them."], "sort": "insertion of its Mo=O into the face's bond to F", "lengths_at_its_top_Å": {"F–Ti, parting": 2.01, "Mo–F, forming": 2.09, "O–Ti, forming": 1.99}, "bader_charge_of_the_gas's_atoms_at_its_end_e": -0.73, "barrier_eV": {"r²SCAN+rVV10": 0.02, "rev-vdW-DF2": 0.01, "optB88-vdW": 0.02, "spread": "0.01 eV"}, "reaction_energy_eV": {"r²SCAN+rVV10": -1.55, "rev-vdW-DF2": -0.99, "optB88-vdW": -1.19, "spread": "0.56 eV (36%)"}, "vibrations": "calculated", "log10_prefactor_per_second_at_400_C": 13.0, "notes_on_the_results": {"doubts": ["By r²SCAN+rVV10 at 400 °C its product mostly falls back, so its rate rests on the assumed further step, and would be higher if that is quicker.", "One of its bonds parts where no saddle was located, so its saddle is that of another stage.", "Its saddle is very loose, or another motion's."]}}, "log10_rate_of_the_fastest_reaction_per_site_per_second": {"r²SCAN+rVV10": [1.1, -2.1, -4.0], "rev-vdW-DF2": [-4.4, -6.3, -7.5], "optB88-vdW": [-2.4, -4.8, -6.3], "spread": [5.5, 4.2, 3.5]}, "notes_on_the_results": {"doubts": ["The face has rearranged under the bound molecule, in that 3 of its Ti–F bonds parted. The binding includes that, and no barrier to it was searched for."]}}, "HfO₂": {"cell": "1.19 nm², 105 atoms before the gas, 1×1 k-points and 540 eV", "doubts": ["Some of these results are doubtful; see the notes after them."], "whole_molecule": {"held_by": "2 bonds between its Mo and the face's O, 1 bond between its O and the face's Hf, 1 hydrogen bond between its Cl and the face's H and 1 hydrogen bond between its O and the face's H", "shortest_distances_Å": {"its Mo to the face's O": 2.07, "its O to the face's Hf": 2.21, "its Cl to the face's H": 2.14}, "its_most_stretched_bond": "Mo–Cl, by 9%", "bader_charge_of_the_bound_molecule_e": -0.22, "binding_energy_eV": {"r²SCAN+rVV10": -1.92, "rev-vdW-DF2": -1.5, "optB88-vdW": -1.7, "HSE06-D3(BJ)": -1.88, "ωB97M-V": -1.86, "spread": "0.42 eV (22%)"}, "vibrations": "calculated", "desorption": {"log10_prefactor_per_second_at_400_C": 18.1, "log10_rate_constant_per_second": {"r²SCAN+rVV10": [0.8, 4.7, 7.1], "rev-vdW-DF2": [4.8, 7.8, 9.7], "optB88-vdW": [3.0, 6.4, 8.5], "HSE06-D3(BJ)": [1.3, 5.0, 7.4], "ωB97M-V": [1.4, 5.1, 7.5], "spread": [4.0, 3.1, 2.6]}}}, "fastest_reaction_by_r²SCAN+rVV10_at_400_C": {"equation": "O–H* + MoO₂Cl₂ → O–MoO₂Cl* + HCl", "doubts": ["Some of these results are doubtful; see the notes after them."], "sort": "exchange of its Cl with the face's O–H", "lengths_at_its_top_Å": {"O–H, parting": 1.37, "H–Cl, forming": 1.44, "Mo–O, forming": 1.89}, "barrier_eV": {"r²SCAN+rVV10": 0.59, "rev-vdW-DF2": 0.48, "optB88-vdW": 0.54, "HSE06-D3(BJ)": 0.46, "ωB97M-V": 0.71, "spread": "0.25 eV (42%)"}, "reaction_energy_with_the_by_product_in_the_gas_eV": {"r²SCAN+rVV10": -1.02, "rev-vdW-DF2": -0.77, "optB88-vdW": -0.89, "HSE06-D3(BJ)": -1.1, "ωB97M-V": -1.01, "spread": "0.33 eV (32%)"}, "the_same_with_the_product_settled_to_a_lower_form_which_the_rates_do_not_use_eV": {"r²SCAN+rVV10": -1.22, "rev-vdW-DF2": -0.93, "optB88-vdW": -1.05, "HSE06-D3(BJ)": -1.31, "ωB97M-V": -1.21, "spread": "0.38 eV (31%)"}, "desorption_barrier_of_the_by_product_eV": {"r²SCAN+rVV10": 0.36, "rev-vdW-DF2": 0.33, "optB88-vdW": 0.36, "HSE06-D3(BJ)": 0.38, "ωB97M-V": 0.28, "spread": "0.10 eV (28%)"}, "vibrations": "calculated", "log10_prefactor_per_second_at_400_C": 12.4, "notes_on_the_results": {"doubts": ["An approximate top stands in for its transition state, so its rate is rough.", "Its top is a saddle that a separate search of ours found, and wasn't converged again here."]}}, "log10_rate_of_the_fastest_reaction_per_site_per_second": {"r²SCAN+rVV10": [4.2, 4.2, 4.1], "rev-vdW-DF2": [4.2, 4.2, 4.0], "optB88-vdW": [4.2, 4.2, 4.1], "HSE06-D3(BJ)": [4.2, 4.2, 4.1], "ωB97M-V": [4.2, 4.2, 4.1], "spread": [0.0, 0.0, 0.1]}, "other_reactions": [{"equation": "MoO₂Cl₂ → MoO₂Cl* + Cl*", "doubts": ["Some of these results are doubtful; see the notes after them."], "r²SCAN+rVV10": {"reaction_energy_eV": -1.87}, "notes_on_the_results": {"doubts": ["At 400 °C its product mostly falls back.", "One of its bonds parts where no saddle was located, so its saddle is that of another stage.", "Its saddle is very loose, or another motion's."]}}, {"equation": "O–H* + MoO₂Cl₂ → O–MoOCl₂(OH)*", "doubts": ["Some of these results are doubtful; see the notes after them."], "r²SCAN+rVV10": {"reaction_energy_eV": -1.96}, "notes_on_the_results": {"doubts": ["At 400 °C its product mostly falls back.", "Its reaction energy is that of a lower form of the product, to which no way was calculated."]}}], "notes_on_the_results": {"doubts": ["D3's coefficients for Mo switch near these structures, by a step of about 0.09 eV for each such atom, so HSE06-D3(BJ)'s values are less sure."]}}}, "co_reactant_on_the_clean_surface": {"F-covered TiN": {"cell": "0.93 nm², 108 atoms before the gas, 3×3 k-points and 570 eV", "whole_molecule": {"held_by": "no bond or hydrogen bond, going by distances", "shortest_distances_Å": {"its H to the face's F": 2.83}, "bader_charge_of_the_bound_molecule_e": 0.01, "binding_energy_eV": {"r²SCAN+rVV10": -0.04, "rev-vdW-DF2": -0.05, "optB88-vdW": -0.07, "spread": "0.03 eV"}, "vibrations": "calculated", "desorption": {"log10_prefactor_per_second_at_400_C": 11.1, "log10_rate_constant_per_second": {"r²SCAN+rVV10": [11.8, 11.7, 11.6], "rev-vdW-DF2": [11.8, 11.6, 11.5], "optB88-vdW": [11.6, 11.5, 11.4], "spread": [0.2, 0.2, 0.2]}}}, "fastest_reaction_by_r²SCAN+rVV10_at_400_C": {"equation": "F* + H₂ → H* + HF", "sort": "condensation of its H–H with the face's F", "lengths_at_its_top_Å": {"H–H, parting": 0.93, "H–F, forming": 1.21, "H–Ti, forming": 2.0}, "barrier_eV": {"r²SCAN+rVV10": 1.8, "rev-vdW-DF2": 1.88, "optB88-vdW": 1.95, "spread": "0.15 eV (8%)"}, "top_eV": {"r²SCAN+rVV10": 1.75, "rev-vdW-DF2": 1.84, "optB88-vdW": 1.88, "spread": "0.13 eV (7%)"}, "reaction_energy_with_the_by_product_in_the_gas_eV": {"r²SCAN+rVV10": 1.61, "rev-vdW-DF2": 1.5, "optB88-vdW": 1.61, "spread": "0.11 eV (7%)"}, "desorption_barrier_of_the_by_product_eV": "The products lie under 0.1 eV higher apart than where the path ended, which may be a strained state.", "vibrations": "calculated", "log10_prefactor_per_second_at_400_C": 8.7}, "log10_rate_of_the_fastest_reaction_per_site_per_second": {"r²SCAN+rVV10": [-13.8, -9.9, -7.5], "rev-vdW-DF2": [-14.5, -10.5, -8.0], "optB88-vdW": [-15.0, -10.9, -8.3], "spread": [1.2, 1.0, 0.8]}}}, "co_reactant_on_what_the_precursor_leaves_at_250_C": {"HfO₂": {"the_fragment": "It's the product of O–H* + MoO₂Cl₂ → O–MoO₂Cl* + HCl. The fragment is taken as given. By r²SCAN+rVV10 at 250 °C and 10 Pa it forms at 10^4.2 s⁻¹ for each site. That first reaction has doubts of its own. An atom that is called the face's may be the fragment's.", "cell": "1.19 nm², 108 atoms before the gas, 1×1 k-points and 540 eV", "doubts": ["Some of these results are doubtful; see the notes after them."], "whole_molecule": {"held_by": "no bond or hydrogen bond, going by distances", "shortest_distances_Å": {"its H to the face's Hf": 3.26}, "bader_charge_of_the_bound_molecule_e": 0.0, "binding_energy_eV": {"r²SCAN+rVV10": -0.11, "rev-vdW-DF2": -0.09, "optB88-vdW": -0.12, "HSE06-D3(BJ)": -0.13, "ωB97M-V": -0.13, "spread": "0.04 eV (36%)"}, "vibrations": "calculated", "desorption": {"log10_prefactor_per_second_at_400_C": 12.9, "log10_rate_constant_per_second": {"r²SCAN+rVV10": [12.9, 12.9, 12.9], "rev-vdW-DF2": ["at once", 13.1, 13.0], "optB88-vdW": [12.8, 12.9, 12.8], "HSE06-D3(BJ)": [12.7, 12.8, 12.8], "ωB97M-V": [12.7, 12.8, 12.8], "spread": [null, 0.3, 0.2]}}}, "fastest_reaction_by_r²SCAN+rVV10_at_400_C": {"equation": "MoO₂Cl* + H₂ → MoHO₂* + HCl", "sort": "transfer of its hydrogen to the fragment's Cl", "lengths_at_its_top_Å": {"H–H, parting": 0.98, "H–Cl, forming": 1.57, "Mo–H, forming": 1.86}, "barrier_eV": {"r²SCAN+rVV10": 1.25, "rev-vdW-DF2": 1.19, "optB88-vdW": 1.25, "HSE06-D3(BJ)": 1.26, "ωB97M-V": 1.45, "spread": "0.26 eV (21%)"}, "top_eV": {"r²SCAN+rVV10": 1.14, "rev-vdW-DF2": 1.1, "optB88-vdW": 1.13, "HSE06-D3(BJ)": 1.13, "ωB97M-V": 1.32, "spread": "0.22 eV (19%)"}, "reaction_energy_with_the_by_product_in_the_gas_eV": {"r²SCAN+rVV10": 1.45, "rev-vdW-DF2": 1.33, "optB88-vdW": 1.4, "HSE06-D3(BJ)": 1.32, "ωB97M-V": 1.21, "spread": "0.24 eV (17%)"}, "desorption_barrier_of_the_by_product_eV": {"r²SCAN+rVV10": 0.41, "rev-vdW-DF2": 0.37, "optB88-vdW": 0.4, "HSE06-D3(BJ)": 0.39, "ωB97M-V": 0.15, "spread": "0.26 eV (63%)"}, "vibrations": "calculated", "log10_prefactor_per_second_at_400_C": 10.5}, "log10_rate_of_the_fastest_reaction_per_site_per_second": {"r²SCAN+rVV10": [-7.9, -5.2, -3.6], "rev-vdW-DF2": [-7.3, -4.9, -3.4], "optB88-vdW": [-7.6, -5.1, -3.5], "HSE06-D3(BJ)": [-7.6, -5.1, -3.5], "ωB97M-V": [-9.5, -6.6, -4.7], "spread": [2.2, 1.7, 1.3]}, "other_reactions": [{"equation": "MoO₂Cl* + H₂ → MoHOCl(OH)*", "r²SCAN+rVV10": {"top_eV": 1.35, "reaction_energy_eV": 0.51}, "notes_on_the_results": {"doubts": ["At 400 °C its product mostly falls back."]}}], "notes_on_the_results": {"doubts": ["D3's coefficients for Mo switch near these structures, by a step of about 0.09 eV for each such atom, so HSE06-D3(BJ)'s values are less sure."]}}}, "comparison": {"about": "These are calculated steps on ideal slabs, and no forecast of whether or where a film grows, even where the methods agree. A rule that we built on such steps called 22 of 50 published cases of selective deposition rightly (44%), where always saying “no selectivity” gets 25. What follows comes from the same states as the rates above. The precursor's uptake is how often an empty site gains it for at least a second. Where the bound molecule stays that long, every collision is assumed to count, less any that a calculated saddle before that state turns back. Otherwise it's the collisions times the chance of its likeliest reaction that leaves its central atom there. It has a range where a product can fall back or carry that atom off, or where the whole molecule, if it ignored its neighbours, would fill most sites but leaves within a second, as the further step that uses that state up takes a second or no time. Where r²SCAN+rVV10 has a by-product leave within that second, its calculated exit is the further step, and gives no range.", "log10_of_the_precursor's_uptake_on_F-covered TiN_over_that_on_HfO₂": {"r²SCAN+rVV10": ["-3.2 to 0.0", "-6.2 to -0.3", "-8.1 to -0.8"], "rev-vdW-DF2": ["-8.6 to -5.1", "-10.4 to -5.0", "-11.5 to -4.7"], "optB88-vdW": ["-6.6 to -3.0", "-8.9 to -3.4", "-10.3 to -3.5"], "spread": [5.4, 4.7, 3.9]}, "at_400_C": "By r²SCAN+rVV10, on F-covered TiN the precursor is taken up by reacting (F* + MoO₂Cl₂ → MoO₂FCl₂*, bound by one of its O in the place of that F), at about 10^-2 s⁻¹, or at about 10^4 s⁻¹ if that product, which can fall back, is used up at once. On F-covered TiN part of that reaction's way has no calculated top, so the rate may be too high. On F-covered TiN that reaction may have an easier way than the one that is given, so the rate may be too low. On HfO₂ the precursor is taken up by reacting (O–H* + MoO₂Cl₂ → O–MoO₂Cl* + HCl), at very roughly 10^4 s⁻¹. On HfO₂ the top is approximate, so the rate is rough. Its calculated uptake is left undecided between the two by r²SCAN+rVV10, but at least tenfold faster on HfO₂ by rev-vdW-DF2 and optB88-vdW."}}